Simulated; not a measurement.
{"formula": "SrGeOS", "space_group": "Pbcm", "property": "elastic stiffness", "method": {"name": "r²SCAN, from the stresses under strains of about 1% with the atoms relaxed, at 0 K", "program": "dft", "known_error": "In our tests of r²SCAN on semiconductors and insulators without moments, the bulk modulus was typically 6% from the measured one (167 crystals), and the shear modulus 4%, mostly too high (57)."}, "notes": ["The constants are the independent ones, in Voigt's notation, with x along a and y in the plane of a and b.", "The first three moduli are a polycrystal's, as Hill's means of Reuss's and Voigt's bounds, and they give the sound speeds and the Debye temperature. The hydrostatic bulk modulus is a single crystal's, in the limit of zero pressure. The minimum conductivity is Cahill's estimate of what vibrations alone would carry in the same solid fully disordered, at high temperature, and isn't the crystal's.", "An elastically stable crystal can still have unstable vibrations.", "The remaining notes are on the crystal's structure and ground state.", "The gap in r²SCAN is typically 20 to 30% too narrow, by our tests."], "caution": "Some of these results are doubtful; see the notes after them.", "structure": {"cell": {"a": 8.048, "b": 7.515, "c": 5.763}, "sites": [["Sr", "4d", 0.1869, 0.0075, 0.25], ["Ge", "4d", 0.4031, 0.6171, 0.25], ["O", "4c", 0.6909, 0.25, 0], ["S", "4d", 0.1776, 0.4137, 0.25]], "relaxed_in": "r²SCAN", "starting_structure": "a calculated one from the Open Quantum Materials Database"}, "values": {"bulk_modulus_GPa": 46.4, "shear_modulus_GPa": 24.9, "young_modulus_GPa": 63.3, "poisson_ratio": 0.27, "elastically_stable": true, "elastic_constants_GPa": {"C11": 68.2, "C12": 31.7, "C13": 12.2, "C22": 75.7, "C23": 24.2, "C33": 153, "C44": 39.2, "C55": 14.3, "C66": 13.9}, "density_g_per_cm3": 3.97, "hydrostatic_bulk_modulus_GPa": 44.7, "bulk_modulus_bounds_GPa": [44.7, 48.1], "shear_modulus_bounds_GPa": [21.1, 28.7], "universal_anisotropy_index": 1.9, "bulk_over_shear_modulus": 1.86, "young_moduli_along_x_y_z_GPa": [54.9, 58.7, 145], "linear_compressibilities_along_x_y_z_per_TPa": [10.4, 7.4, 4.55], "longitudinal_sound_speed_km_per_s": 4.48, "transverse_sound_speed_km_per_s": 2.5, "mean_sound_speed_km_per_s": 2.79, "debye_temperature_K": 297, "minimum_lattice_thermal_conductivity_W_per_m_K": 0.68}, "ground_state": {"method": "r²SCAN", "program": "dft", "energy_above_hull_meV_per_atom": 105, "magnetic_order": "none"}, "notes_on_the_results": {"notes": ["The crystal is so anisotropic that its polycrystal's shear modulus, and what follows from that, is only a rough guide."]}, "run_times": {"this_property": ["r²SCAN relaxation in a fixed cell for the elastic constants, 7 runs (16 atoms, 54 k-points): from 7 s (4 steps) to 17 s (6 steps) on 16 vCPUs (AMD EPYC), summing to 99 s."]}}